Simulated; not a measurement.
{"formula": "SiTe3", "space_group": "Pnma", "property": "surface energy and work function", "of": {"face": "(1 0 0)", "termination": "2 Te, with Te at 0.12 Å beneath it as cut"}, "method": {"name": "r²SCAN+rVV10 on a slab", "program": "dft", "known_error": "In our r²SCAN tests, work functions were 0.2 eV too low on average and up to 0.7 (37 faces of 16 crystals), and five elements' mean surface energies within 21% of measurement; compounds' are untested."}, "notes": ["The surface stress is rough: in our test on one face of a metal, it went from 0.8 to 1.9 N/m with the mesh and the thickness.", "The cut breaks 2.4 Si–Te (2.54 Å) bonds per nm², for the two new faces together.", "The slab is bare and stoichiometric. A learned potential (PET-OMat) chose its cut and starting positions, from which r²SCAN+rVV10 relaxed it. A reconstruction may have been missed, and no other thickness was tried.", "The values leave out spin–orbit coupling."], "caution": "The crystal's structure or ground state is in some doubt; see the notes after the results.", "values": {"surface_energy_J_per_m2": 0.4, "work_function_eV": 5.01, "tensile_surface_stress_averaged_over_directions_N_per_m": 0.3, "outer_atoms_move_out_from_slab_middle_A": {"Te": 0.12}}, "structure": {"cell": {"a": 6.456, "b": 11.274, "c": 7.327}, "sites": [["Si", "4c", 0.0143, 0.25, 0.0864], ["Te", "4c", 0.1206, 0.25, 0.4176], ["Te", "8d", 0.1395, 0.0719, 0.9069]], "relaxed_in": "r²SCAN+rVV10", "starting_structure": "a calculated one from the Alexandria database", "slab": {"atoms": 32, "thickness_A": 12.9, "surface_cell": {"a": 7.33, "b": 11.27, "gamma": 90.0}}}, "ground_state": {"method": "r²SCAN+rVV10", "program": "dft", "energy_above_hull_meV_per_atom": 73, "magnetic_order": "none"}, "notes_on_the_results": {"notes": ["The remaining notes are on the crystal's structure and ground state.", "The ground state's bands, in r²SCAN+rVV10, touch or overlap only slightly, and that functional can close a real gap."]}, "run_times": {"this_property": ["The learned potential PET-OMat, first guess at the structure, which DFT may not use (16 atoms): 8 s on 4 vCPUs (AMD EPYC).", "The learned potential PET-OMat, screening and relaxations of candidate slabs, 3 runs (at most 128 atoms): from 2.5 min (1 face) to 15 min (13 faces) on 16 vCPUs (AMD EPYC), summing to 23 min.", "r²SCAN+rVV10 relaxation in a fixed cell, 4 runs (cell with vacuum): from 38 s (16 atoms, 30 k-points, 8 steps) to 1.8 min (32 atoms, 24 k-points, 9 steps) on 16 vCPUs (AMD EPYC), summing to 5.2 min.", "r²SCAN+rVV10 single point, 7 runs: from 24 s (16 atoms, 405 k-points) to 49 s (32 atoms, 45 k-points, cell with vacuum) on 16 vCPUs (AMD EPYC), summing to 4.0 min.", "r²SCAN+rVV10 single point with band energies, 3 runs (cell with vacuum): from 33 s (16 atoms, 72 k-points, bands at 16 k-points) to 67 s (32 atoms, 45 k-points, bands at 14 k-points) on 16 vCPUs (AMD EPYC), summing to 2.5 min.", "Together these used 9.1 vCPU-hours.", "These runs were for 4 cuts of its faces together."]}}